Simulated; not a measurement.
{"fragment": "Sc(N(CH3)2)2", "formula": "ScC4H12N2", "face": "Al₃Sc(111)", "about": "Part of a network of reactions for the thermal atomic layer deposition of Al3Sc on itself. The slab was cut from the crystal at rev-vdW-DF2's lattice (a = 4.094 Å), and is 7.3 Å thick, with its lowest 50% of atoms held and Al and Sc outermost. In rev-vdW-DF2 it had the lowest surface energy of 9 endings of 5 low-index faces that aren't polar, each in its smallest cell, at chemical potentials midway between those of the film's equilibria with its two neighbouring solids. In rev-vdW-DF2's tests of this slab with Cl, CO and an adatom, a finer k-mesh than the energies' moved an energy of adsorption by up to 0.03 eV (2.3%), a wider cell (where the site was the same) by 0.04 eV (2.8%), and more held layers by 0.11 eV (7.6%), where the percentages are of those energies' mean size.", "method": "Plane-wave PAW DFT. rev-vdW-DF2 made the structures and vibrations, from starts that learned potentials proposed, and r²SCAN+rVV10, optB88-vdW and RPBE are single points on those structures. optB88-vdW is close kin to rev-vdW-DF2, so their agreement shows little, and RPBE has no dispersion, so it binds large fragments too weakly. A star marks what is adsorbed. Each fragment is alone in its cell on a clean face, where a film that grows is crowded and rough. Energies are electronic, with no zero-point energy unless they say so. The slab is Al48Sc16, with its lowest 32 atoms held, in a cell of 1.16 nm² by 27.5 Å, with a dipole correction. Its k-mesh is 2×2 shifted for structures and 3×3 shifted for energies, which are extrapolated from a Gaussian smearing of 0.2 eV. Each energy had a search for lower electronic states. rev-vdW-DF2's also tested for a magnet, and the other methods have spin only where it found one. Free molecules and solids were relaxed in rev-vdW-DF2 too, in cells and meshes of their own, and each method has one cutoff for them and the slab. Atoms count as bonded within 1.22 times the sum of their covalent radii plus 0.1 Å, and hollows of different stacking aren't told apart. Wavenumbers are with the slab held still, so by the reduced mass the stretch of a bond to one of its atoms is too low, by up to about half where that atom is much the lighter.", "search": "The learned potential PET-MAD relaxed 112 starts, which were made by docking it at random sites. It then tried 96 changes to the lowest. Another learned potential relaxed 144 more starts. DFT relaxed 5 of the proposed structures.", "known_errors": ["Against 9 binding energies of H, O and small molecules on Ru, Rh and Ir, derived from measurements, the mean absolute error was 0.33 eV (29% of the mean size) in rev-vdW-DF2, 0.49 (43%) in r²SCAN+rVV10, 0.33 (29%) in optB88-vdW and 0.29 (25%) in RPBE. In rev-vdW-DF2, all of them were too strong. RPBE's error is mostly that of NH₃ and two alkanes, which it binds too weakly or not at all. In rev-vdW-DF2, 7 differences between them of over 0.2 eV (0.61 on average) were 25% off, and 100% had the right sign. So rev-vdW-DF2 missed our pass mark (0.2 eV and 25%, with differences under 50% off and 85% right in sign). Trends between faces are barely tested. No measured case had a halogen, a precursor or a large ligand, or was on Mo or a compound.", "In all 26 whole reactions that were checked against tabulated enthalpies (of metal halides, carbonyls and RuO₄), all four methods put the way from the gaseous precursor to the film too far uphill, by a mean 1.6 to 1.9 eV a molecule (47% to 57% of the mean size). Their spread doesn't show this error, and how it's shared among the steps is unknown.", "A random 75 early fragments were searched again, about three times as hard and from another seed. In rev-vdW-DF2 that found a state over 0.1 eV lower (3% of a mean formation energy) in 6 of them, by at most 0.8 eV. The larger ones among them had had about 50 to 65 starts on PET-MAD, where later ones have 112."], "formation_energy_eV": {"reaction": "Sc(solid) + 4 CH4(g) + 2 NH3(g) → Sc(N(CH3)2)2* + 5 H2(g)", "rev-vdW-DF2": 1.09, "r²SCAN+rVV10": 1.37, "optB88-vdW": 0.88, "RPBE": 3.22, "range": "2.34 eV, 143% of their mean size (0.49 eV without RPBE)", "signs": "agree"}, "in_rev-vdW-DF2": {"bonded": "Sc to 3 Al and 2 Sc; N to 1 Sc (×2)", "bonds_to_the_slab_Å": {"Sc1–Al(s)": [2.69, 2.91, 2.96], "Sc1–Sc(s)": [3.4, 3.46], "N6–Sc(s)": [2.31], "N15–Sc(s)": [2.26]}, "own_bonds_Å": {"Sc1–N6": 2.19, "C2–N6": 1.47, "Sc1–C7": 2.65, "N6–C7": 1.47, "Sc1–C11": 2.66, "C11–H13": 1.14, "Sc1–N15": 2.21, "C11–N15": 1.45, "Sc1–C16": 2.71, "N15–C16": 1.46}, "bader_charge_e": 0.05, "bader_charges_e": {"Sc1": 1.45, "C2": 0.31, "N6": -1.19, "C7": 0.26, "C11": 0.29, "N15": -1.17, "C16": 0.28}, "work_function_eV": {"clean": 4.43, "with_it": 3.27}, "d_band_centre_of_the_bonded_atoms_when_clean_eV": 1.95, "largest_move_of_a_slab_atom_Å": 0.46, "wavenumbers_cm-1": "70 82 88 114 128 142 160 164 177 188 193 212 238 245 251 259 280 350 397 465 475 867 895 1013 1031 1054 1056 1105 1107 1109 1117 1171 1179 1369 1375 1387 1388 1400 1409 1411 1420 1445 1450 1469 1471 2515 2667 2730 2834 2859 2895 2903 2905 2909 2966 2988 3005", "poses_and_their_eV_above_it_on_the_structures_mesh": [["Sc to 3 Al and 2 Sc; N to 1 Sc (×2)", 0.0], ["Sc to 3 Al and 2 Sc; N to 1 Sc (×2)", 0.06], ["Sc to 3 Al and 1 Sc; N to 1 Sc", 0.09], ["Sc to 3 Al and 1 Sc; N to 1 Sc", 0.11], ["Sc to 3 Al and 1 Sc; N to 1 Sc", 0.15]], "structure_Å": "Sc1 0.00 0.00 1.92; C2 -2.19 -2.08 3.17; H3 -3.26 -2.26 3.35; H4 -1.70 -2.01 4.17; H5 -1.79 -2.96 2.65; N6 -1.96 -0.86 2.38; C7 -2.32 0.32 3.16; H8 -1.84 1.24 2.74; H9 -2.01 0.22 4.23; H10 -3.40 0.56 3.14; C11 2.33 0.35 3.15; H12 2.87 0.08 4.07; H13 1.40 0.89 3.54; H14 2.90 1.10 2.59; N15 2.01 -0.81 2.33; C16 1.49 -1.87 3.19; H17 1.26 -2.77 2.62; H18 2.20 -2.13 4.00; H19 0.55 -1.56 3.73; Sc(s) -2.72 -1.12 0.21; Sc(s) 2.80 -1.13 0.24; Al(s) 0.04 -1.41 -0.38; Al(s) -1.46 1.44 -0.15; Al(s) 1.54 1.45 -0.15"}, "run_times": ["a search for a fragment's poses with the learned potential PET-MAD (83 atoms): 855 s on 16 vCPUs (AMD EPYC).", "relaxations with a learned potential, and not DFT (83 atoms): 28 s on one shared H100.", "rev-vdW-DF2 relaxation of a slab, 6 runs (64 to 83 atoms): 17 to 318 s each on 16 vCPUs (AMD EPYC, Intel Xeon).", "rev-vdW-DF2 single point on a slab, with a search for lower electronic states, 3 runs (64 to 83 atoms): 16 to 244 s each on 16 vCPUs (AMD EPYC).", "r²SCAN+rVV10 single point on a slab, with a search for lower electronic states, 2 runs (64 to 83 atoms): 87 to 100 s each on 16 vCPUs (AMD EPYC).", "optB88-vdW single point on a slab, with a search for lower electronic states, 2 runs (64 to 83 atoms): 23 to 46 s each on 16 vCPUs (AMD EPYC).", "RPBE single point on a slab, with a search for lower electronic states, 2 runs (64 to 83 atoms): 19 to 24 s each on 16 vCPUs (AMD EPYC).", "rev-vdW-DF2 force constants of an adsorbate by finite differences in the DFT code, 4 runs (83 atoms): 292 to 640 s each on 16 vCPUs (AMD EPYC)."]}